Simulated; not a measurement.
{"step": "iPr-amd* → CH3CH(CH3)NC(CH2)NCH(CH3)CH3* + H*", "abbreviations": {"iPr-amd": "N,N'-diisopropylacetamidinate, C8H17N2"}, "face": "NiSi(111)", "about": "Part of a network of reactions for the thermal atomic layer deposition of NiSi on itself. The slab was cut from the crystal at rev-vdW-DF2's lattice (a = 5.156, b = 3.364, c = 5.600 Å), and is 8.2 Å thick, with its lowest 57% of atoms held and Ni and Si outermost. In rev-vdW-DF2 it had the lowest surface energy, by only 1 to 3%, of 39 endings of 9 low-index faces that aren't polar, each in its smallest cell, at chemical potentials midway between those of the film's equilibria with its two neighbouring solids. In rev-vdW-DF2's tests of this slab with Cl, CO and an adatom, a finer k-mesh than the energies' moved an energy of adsorption by up to 0.01 eV (0.8%), a wider cell (where the site was the same) by 0.009 eV (0.7%), and more held layers by 0.03 eV (2.3%), where the percentages are of those energies' mean size.", "method": "Plane-wave PAW DFT in our DFT code. rev-vdW-DF2 made the structures and vibrations, from starts that learned potentials proposed, and r²SCAN+rVV10, optB88-vdW and RPBE are single points on those structures. optB88-vdW is close kin to rev-vdW-DF2, so their agreement shows little, and RPBE has no dispersion, so it binds large fragments too weakly. A star marks what is adsorbed. Each fragment is alone in its cell on a clean face, where a film that grows is crowded and rough. Energies are electronic, with no zero-point energy unless they say so. The slab is Ni56Si64, with its lowest 68 atoms held, in a cell of 1.54 nm² by 25 Å, with a dipole correction. Its k-mesh is 2×2 shifted for structures and 3×3 shifted for energies, which are extrapolated from a Gaussian smearing of 0.2 eV. Each energy had a search for lower electronic states. rev-vdW-DF2's also tested for a magnet, and the other methods have spin only where it found one. Wavenumbers are with the slab held still, so by the reduced mass the stretch of a bond to one of its atoms is too low, by up to about half where that atom is much the lighter. Reactants and products are each at their lowest found, and apart, from runs that aren't among those timed here. Atoms count as bonded within 1.22 times the sum of their covalent radii plus 0.1 Å, and hollows of different stacking aren't told apart.", "search": "The learned potential PET-MAD began 18 scans and 40 guesses with the bonds half made, and refined the lowest, which it also tried at 24 other places. Another learned potential climbed from 32 copies of the lowest tops. DFT tried 4 of the lowest paths, and a lower one may exist. Moves between sites and conformers are taken to be faster than the step. One calculator jumped between all these structures, which is the likely cause of any warning on its trajectory's energy.", "known_errors": ["Against 15 barriers of small molecules on Ru, Rh, Ir and NiAl, derived from measurements (three are those of functionals that match molecular beams, one of them RPBE), the mean absolute error was 0.41 eV (46% of the mean size) in rev-vdW-DF2, 0.50 (55%) in r²SCAN+rVV10, 0.35 (39%) in optB88-vdW and 0.16 (18%) in RPBE. On average rev-vdW-DF2 put the 7 from the gas 0.56 eV (77%) too low, the 5 splittings on the surface 0.29 eV (31%) too low and the 3 recombinations 0.28 eV (22%) too high. In rev-vdW-DF2, 29 differences between them of over 0.2 eV (0.87 on average) were 58% off, and 86% had the right sign. So rev-vdW-DF2 missed our pass mark (0.2 eV and 25%, with differences under 50% off and 85% right in sign). RPBE met it. Trends between faces are barely tested. No measured case had a halogen, a precursor or a large ligand, or was on Mo or a silicide.", "A random 162 steps were searched again on PET-MAD alone, about three times as hard and from another seed. In rev-vdW-DF2 its top was over 0.1 eV lower (about 14% of a typical barrier) in 24, and that much higher in 11. Only 10 of the lower ones were converged saddles that lead to the products, and those were at most 0.5 eV lower.", "As a test of the program alone, VASP made r²SCAN+rVV10 single points on the same structures for 1099 steps of smaller fragments without spin. Its barriers differed from our DFT code's by a mean 0.004 eV (0.6% of their mean size), and by at most 0.03."], "outcome": "The top is a saddle that was converged on DFT's forces, with a negative curvature along its mode. DFT relaxations from its two sides gave the structures before and after it. Those could stop at 0.05 eV/Å, so either may be a shelf and no true minimum.", "top_above_the_reactants_eV": {"rev-vdW-DF2": 1.34, "r²SCAN+rVV10": 1.4, "optB88-vdW": 1.34, "RPBE": 1.21, "range": "0.19 eV, 14% of their mean size (0.06 eV without RPBE)"}, "reaction_energy_eV": {"rev-vdW-DF2": 0.13, "r²SCAN+rVV10": 0.03, "optB88-vdW": 0.18, "RPBE": 0.14, "range": "0.15 eV, 125% of their mean size (0.15 eV without RPBE)", "signs": "too near zero to tell"}, "rates": {"about": "By transition-state theory, at kT/h over the highest in free energy of the top and the two sides, with no tunnelling, diffusion or count of equivalent paths. Where two fragments meet, a constant is per site, and is to be multiplied by both coverages. The adsorbate's atoms vibrate harmonically on a rigid slab, with imaginary modes and those under 50 cm⁻¹ raised to that, which understates the entropy of what is loosely bound.", "°C": [200, 300, 400], "forward": {"rev-vdW-DF2_zero_point_change_to_the_top_eV": -0.16, "rev-vdW-DF2_prefactor_over_the_top_at_300_°C_per_s": "1.2e+13", "log10_rate_constant_per_s": {"rev-vdW-DF2": [0.5, 2.7, 4.3], "r²SCAN+rVV10": [-0.2, 2.2, 3.8], "optB88-vdW": [0.4, 2.7, 4.3], "RPBE": [1.8, 3.8, 5.3], "range": [2.0, 1.6, 1.5], "range_without_RPBE": [0.7, 0.5, 0.5]}}, "backward": {"rev-vdW-DF2_zero_point_change_to_the_top_eV": -0.08, "rev-vdW-DF2_prefactor_over_the_top_at_300_°C_per_s": "1.1e+13", "log10_rate_constant_per_s": {"rev-vdW-DF2": [1.0, 3.1, 4.6], "r²SCAN+rVV10": [-0.8, 1.7, 3.4], "optB88-vdW": [1.4, 3.5, 4.9], "RPBE": [2.4, 4.3, 5.6], "range": [3.2, 2.6, 2.2], "range_without_RPBE": [2.2, 1.8, 1.5]}}}, "in_rev-vdW-DF2": {"apart": {"iPr-amd*": "C to 1 Si; N to 1 Si (×2)", "CH3CH(CH3)NC(CH2)NCH(CH3)CH3*": "C to 1 Si; N to 1 Ni and 1 Si; N to 1 Si", "H*": "H to 1 Si"}, "along_the_path": {"before": {"eV_against_the_top_on_the_structures_mesh": -1.22, "parting_C1–H4_Å": 1.1, "bonded": "N to 1 Si (×2)"}, "top": {"eV_against_the_top_on_the_structures_mesh": 0.0, "parting_C1–H4_Å": 1.53, "bonded": "H to 1 Si; N to 1 Si (×2)"}, "after": {"eV_against_the_top_on_the_structures_mesh": -0.37, "parting_C1–H4_Å": 2.71, "bonded": "H to 1 Si; N to 1 Si (×2)"}}, "at_the_top": {"bonds_to_the_slab_Å": {"H4–Si(s)": [1.7], "N6–Si(s)": [1.8], "N17–Si(s)": [1.77]}, "own_bonds_Å": {"C1–C5": 1.39, "C5–N6": 1.39, "N6–C7": 1.5, "C7–C9": 1.53, "C7–C13": 1.53, "C5–N17": 1.41, "N17–C18": 1.49, "C18–C20": 1.53, "C18–C24": 1.53}, "bader_charge_e": -1.47, "bader_charges_e": {"C1": -0.06, "C5": 0.78, "N6": -1.39, "C7": 0.32, "C9": 0.03, "C13": 0.01, "N17": -1.42, "C18": 0.33, "C20": 0.02, "C24": 0.02}, "work_function_eV": {"clean": 4.92, "with_it": 4.08}, "largest_move_of_a_slab_atom_Å": 0.44, "wavenumbers_cm-1": "899i 45 56 69 81 94 128 158 166 189 227 234 251 274 284 301 319 352 364 410 416 463 511 544 578 661 694 811 840 889 894 906 916 920 927 942 955 983 1010 1100 1107 1109 1117 1132 1153 1157 1237 1278 1300 1329 1341 1344 1358 1360 1365 1393 1422 1424 1432 1436 1442 1449 1453 1458 1499 2795 2904 2919 2933 2937 2943 2991 2998 3003 3005 3006 3011 3017 3024 3072 3164", "structure_Å": "C1 0.00 0.00 2.80; H2 0.20 -0.99 3.21; H3 -0.89 0.52 3.17; H4 -0.55 -0.40 1.42; C5 1.01 0.75 2.20; N6 2.20 0.20 1.77; C7 3.06 -0.64 2.67; H8 3.95 -0.83 2.05; C9 3.52 0.17 3.88; H10 2.66 0.43 4.52; H11 4.22 -0.43 4.48; H12 4.02 1.09 3.57; C13 2.50 -2.01 3.08; H14 3.34 -2.66 3.39; H15 1.81 -1.94 3.93; H16 1.99 -2.50 2.24; N17 0.63 1.99 1.64; C18 0.58 3.17 2.55; H19 0.30 4.00 1.87; C20 -0.50 3.10 3.62; H21 -1.48 2.88 3.17; H22 -0.28 2.34 4.38; H23 -0.56 4.07 4.13; C24 1.96 3.49 3.11; H25 2.72 3.52 2.31; H26 2.27 2.75 3.86; H27 1.94 4.48 3.60; Si(s) -0.63 -0.67 -0.25; Si(s) 2.64 0.27 0.03; Si(s) 0.10 2.19 -0.05"}}, "notes": ["Whatever has over nine atoms other than H is in a wider cell than the rest. Each energy is taken against its own cell's clean slab."], "run_times": ["a search for a fragment's poses with the learned potential PET-MAD (147 atoms): 1,222 s on 16 vCPUs (AMD EPYC).", "a search for a step's saddles with the learned potential PET-MAD (147 atoms): 3,352 s on 16 vCPUs (Intel Xeon).", "rev-vdW-DF2 search for a saddle and its ends in our DFT code, with the learned potential PET-MAD choosing the steps, 2 runs (147 atoms): 2,380 to 2,864 s each on 16 vCPUs (AMD EPYC, Intel Xeon).", "rev-vdW-DF2 relaxation of a slab in our DFT code (120 atoms): 55 s on 16 vCPUs (AMD EPYC).", "rev-vdW-DF2 single point on a slab in our DFT code, with a search for lower electronic states, 3 runs (120 to 147 atoms): 33 to 1,574 s each on 16 vCPUs (AMD EPYC, Intel Xeon).", "r²SCAN+rVV10 single point on a slab in our DFT code, with a search for lower electronic states, 2 runs (120 to 147 atoms): 370 to 598 s each on 16 vCPUs (AMD EPYC, Intel Xeon).", "optB88-vdW single point on a slab in our DFT code, with a search for lower electronic states, 2 runs (120 to 147 atoms): 95 to 115 s each on 16 vCPUs (AMD EPYC).", "RPBE single point on a slab in our DFT code, with a search for lower electronic states, 2 runs (120 to 147 atoms): 73 to 131 s each on 16 vCPUs (AMD EPYC, Intel Xeon).", "searches for saddles and their ends with a learned potential, and not DFT (147 atoms): 20 s on one shared H100.", "rev-vdW-DF2 force constants of an adsorbate by finite differences in our DFT code, 5 runs (147 atoms): 1,115 to 2,479 s each on 16 vCPUs (AMD EPYC, Intel Xeon)."]}